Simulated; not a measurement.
{"formula": "Ba2VOF6", "space_group": "Cc", "property": "electronic permittivity and Born charges", "method": {"name": "HSE06 perturbation theory, with the ions held, on the structure from r²SCAN+U (U = 1 eV on V), in its magnetic order", "program": "dft", "known_error": "In our tests of HSE06 on 15 magnetic insulators, beside four in which it gave no value or didn't finish, the electronic permittivity was typically 6% from the measured one, and no crystal's mean error was much over 10%, except in two compounds of Eu, whose values were 20 and 51% too high."}, "notes": ["The indices and the reflectance, at normal incidence, hold well below the gap and above the vibrations, and the polarisability is by Clausius and Mossotti's relation. A single permittivity is a mean over directions, and the single index and the reflectance follow from the mean electronic permittivity. The principal indices are listed lowest first, and the birefringence is their spread.", "Tensors have x along a and y in the plane of a and b, and a Born tensor is that of the atom at its site's listed position, with a row for each direction of the field. An element's sites are numbered in the structure's order.", "The structure's stability wasn't tested in HSE06.", "The remaining notes are on the crystal's structure and ground state.", "In our tests on five chlorides and bromides, the gap in r²SCAN with a U was up to 1.5 eV too narrow. We have tested no fluoride, whose gap may be several eV too narrow.", "r²SCAN+U can choose the wrong magnetic order, or give one to a crystal that really has none.", "A U can give moments to a compound with one d electron that really has none, as it does the metal SrVO₃, and VO₂, whose ions really pair."], "caution": "The crystal's structure or ground state is in some doubt; see the notes after the results.", "values": {"electronic_permittivity": 2.6, "refractive_index": 1.61, "principal_refractive_indices": [1.571, 1.575, 1.688], "birefringence": 0.117, "reflectance_below_the_gap": 0.055, "electronic_polarisability_Å3_per_formula_unit": 12.7, "electronic_permittivity_tensor": [[2.61, 0, -0.19], [0, 2.48, 0], [-0.19, 0, 2.71]], "born_charges_e": [{"site": "Ba1", "mean": 2.7, "tensor": [[2.61, -0.23, -0.18], [-0.15, 2.74, 0.06], [-0.16, 0.11, 2.73]]}, {"site": "Ba2", "mean": 2.68, "tensor": [[2.71, -0.05, 0.16], [-0.05, 2.68, 0.15], [0.13, 0.19, 2.66]]}, {"site": "V", "mean": 4.15, "tensor": [[4.25, -0.58, -1.09], [-0.08, 3.39, 0.04], [-1.09, 0.64, 4.8]]}, {"site": "O", "mean": -2.03, "tensor": [[-2.09, 0.23, 1.59], [0.17, -1.04, -0.15], [1.56, -0.19, -2.95]]}, {"site": "F1", "mean": -1.18, "tensor": [[-1.49, 0.27, -0.22], [0.26, -1.09, 0.14], [-0.14, 0.15, -0.97]]}, {"site": "F2", "mean": -1.24, "tensor": [[-1.49, 0.24, -0.19], [0.32, -1.02, 0.27], [-0.26, 0.35, -1.21]]}, {"site": "F3", "mean": -1.21, "tensor": [[-0.98, 0.08, -0.09], [0.07, -1.44, 0.28], [-0.12, 0.31, -1.22]]}, {"site": "F4", "mean": -1.32, "tensor": [[-1.2, 0.08, 0.1], [0.1, -1.22, -0.18], [0.12, -0.16, -1.55]]}, {"site": "F5", "mean": -1.22, "tensor": [[-1.07, -0.36, 0.01], [-0.27, -1.61, -0.51], [0.07, -0.38, -0.97]]}, {"site": "F6", "mean": -1.32, "tensor": [[-1.26, 0.16, -0.08], [0.14, -1.39, 0.08], [-0.1, 0.05, -1.32]]}]}, "structure": {"cell": {"a": 11.385, "b": 9.262, "c": 7.188, "beta": 126.37}, "sites": [["Ba", "4a", 0, 0.1222, 0], ["Ba", "4a", 0.1999, 0.3298, 0.657], ["V", "4a", 0.373, 0.0089, 0.5729], ["O", "4a", 0.3693, 0.0583, 0.7896], ["F", "4a", 0.0551, 0.4092, 0.173], ["F", "4a", 0.1864, 0.0867, 0.8867], ["F", "4a", 0.2799, 0.1827, 0.3917], ["F", "4a", 0.3153, 0.46, 0.0501], ["F", "4a", 0.4699, 0.1702, 0.1962], ["F", "4a", 0.4997, 0.3513, 0.8714]], "relaxed_in": "r²SCAN+U (U = 1 eV on V)", "starting_structure": "a guess, made by putting other elements into another crystal's structure, and relaxing or resizing it with learned potentials"}, "ground_state": {"method": "r²SCAN+U", "program": "dft", "energy_above_hull_meV_per_atom": 0, "magnetic_order": "ferromagnetic", "kind_of_order_is_decided_in_this_method": false}, "notes_on_the_results": {"notes": ["The remaining notes are on the crystal's structure and ground state.", "The magnetic order is undecided, since the lowest states are too close to rank with confidence."]}, "run_times": {"this_property": ["HSE06 single point (20 atoms, 18 k-points, spin-polarised): 3.2 min on 16 vCPUs (AMD EPYC).", "HSE06 DFPT permittivity and Born charges with their ground state (20 atoms, 18 k-points, further k-points of its own for the field's response, spin-polarised): 4.5 min on 32 vCPUs (AMD EPYC).", "Together these used 3.3 vCPU-hours."]}}